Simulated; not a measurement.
{"formula": "MoNi2Pd6", "space_group": "C2/m", "property": "plasma frequency and Fermi velocity", "method": {"name": "r²SCAN", "program": "The DFT code and BoltzTraP2 26.3.1", "known_error": "In our tests on 28 metals, its plasma frequencies missed the measured ones by 13% in the median and were mostly too high, most of all in the magnets Fe and FeSn, at 1.7 and 2.6 times the measured."}, "notes": ["BoltzTraP2 interpolated the bands from 5175 irreducible k-points. The sums over the Fermi surface are at 300 K, without spin–orbit coupling. The plasma frequency is Drude's, unscreened. All electrons are taken to have one mean free path λ, which isn't calculated. Correlations that make electrons heavier are left out.", "These are the figures of the magnetic order that is given, and can change much with that order.", "The remaining notes are on the crystal's structure and ground state.", "r²SCAN can give a metal moments that are too large, or that the real one lacks, and can choose the wrong order."], "caution": "The crystal's structure or ground state is in some doubt; see the notes after the results.", "values": {"plasma_frequency_eV": 3.74, "rms_fermi_velocity_1e5_m_per_s": 2.68, "resistivity_times_mean_free_path_1e-16_ohm_m2": 10.6, "lowest_plasma_frequency_eV": 2.45, "highest_plasma_frequency_eV": 5.32, "resistivity_times_mean_free_path_along_best_axis_1e-16_ohm_m2": 5.31, "resistivity_times_mean_free_path_along_worst_axis_1e-16_ohm_m2": 23.9}, "structure": {"cell": {"a": 11.745, "b": 2.725, "c": 8.129, "beta": 103.88}, "sites": [["Mo", "2a", 0, 0, 0], ["Ni", "4i", 0.3381, 0, 0.7869], ["Pd", "4i", 0.0072, 0, 0.3265], ["Pd", "4i", 0.3283, 0, 0.4364], ["Pd", "4i", 0.3337, 0, 0.1091]], "relaxed_in": "r²SCAN", "starting_structure": "a calculated one from the Alexandria database"}, "ground_state": {"method": "r²SCAN", "program": "dft", "energy_above_hull_meV_per_atom": 81, "magnetic_order": "antiferromagnetic", "kind_of_order_is_decided_in_this_method": false}, "notes_on_the_results": {"notes": ["The plasma frequency is 5.32 eV along b, 2.77 at 8° from the normal to the bc plane and 2.45 at 8° from c, with a root mean square of 3.74. On their own k-mesh, these sums have 1.04 states per eV and atom at the Fermi level.", "The resistivity times λ is 5.31 × 10⁻¹⁶ Ω m² along b, 18.7 at 4° from the normal to the bc plane and 23.9 at 4° from c, with a harmonic mean of 10.6.", "The remaining notes are on the crystal's structure and ground state.", "The magnetic order is undecided, since the lowest states are too close to rank with confidence."]}, "run_times": {"this_property": ["r²SCAN single point with band energies, 43 runs (18 atoms, 432 k-points, spin-polarised): from 68 s (bands at 160 k-points) to 7.8 min (bands at 235 k-points) on 16 vCPUs, summing to 1.8 h.", "BoltzTraP2, band interpolation and Boltzmann transport, 4 runs (18 atoms): from 7 s (46 bands, 104 irreducible k-points) to 31 s (48 bands, 1,747 irreducible k-points) on 4 vCPUs (AMD EPYC), summing to 59 s.", "BoltzTraP2, band interpolation and Boltzmann transport (18 atoms, 48 bands, 5,175 irreducible k-points): 88 s on 32 vCPUs (AMD EPYC).", "Together these used 30 vCPU-hours."]}}